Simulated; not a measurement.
{"formula": "GeSb", "space_group": "C2/m", "property": "effective masses", "method": {"name": "r²SCAN+rVV10 without spin–orbit coupling or phonons, as the bare bands' conductivity masses, averaged over each edge's carriers at 300 K", "program": "The DFT code and BoltzTraP2 26.3.1"}, "notes": ["A carrier's mass is the harmonic mean over directions.", "The distance to the next band is the least at one k-point, among the states within 0.1 eV of the edge.", "Coordinates of k are in the reciprocal axes of the conventional cell."], "caution": "Some of these results are doubtful; see the notes after them.", "values": {"electron_mass_mₑ": 0.3, "electron_masses_by_direction_mₑ": {"at 3° from c": 0.21, "at 3° from the normal to the bc plane": 0.3, "along b": 0.54}, "electron_mass_within_layers_mₑ": 0.33, "electron_density_of_states_mass_mₑ": 0.64, "effective_density_of_conduction_states_at_300_K_per_cm3": 1.3e+19, "conduction_bottom_at": "near k = (0, 0.47, 0.5)", "distance_to_the_next_conduction_band_eV": 0.19, "hole_mass_mₑ": 0.23, "hole_masses_by_direction_mₑ": {"along b": 0.14, "normal to the bc plane": 0.26, "along c": 0.52}, "hole_mass_within_layers_mₑ": 0.2, "hole_density_of_states_mass_mₑ": 0.63, "effective_density_of_valence_states_at_300_K_per_cm3": 1.3e+19, "valence_top_at": "near k = (0.9, 0.07, 0.29)", "distance_to_the_next_valence_band_eV": 0.27}, "structure": {"cell": {"a": 16.386, "b": 4.131, "c": 10.156, "beta": 100.24}, "sites": [["Ge", "4i", 0.0643, 0, 0.0836], ["Ge", "4i", 0.2602, 0, 0.7117], ["Ge", "4i", 0.3724, 0, 0.5821], ["Sb", "4i", 0.0288, 0, 0.332], ["Sb", "4i", 0.3408, 0, 0.9622], ["Sb", "4i", 0.3441, 0, 0.316]], "relaxed_in": "r²SCAN+rVV10", "starting_structure": "a calculated one from the Alexandria database"}, "ground_state": {"method": "r²SCAN+rVV10", "program": "dft", "energy_above_hull_meV_per_atom": 53, "magnetic_order": "none"}, "notes_on_the_results": {"notes": ["The gap of these bands, 0.21 eV, is well under HSE06's with spin–orbit coupling, 0.41, so a light band's mass is probably too light.", "The remaining notes are on the crystal's structure and ground state.", "Learned potentials relaxed some other structures of this formula and put them higher, and DFT didn't calculate them, so one may still be lower.", "In r²SCAN+rVV10, a gap as narrow as this crystal's is often half the real one, or less."], "on_the_method": {"known_error": "These bands' gap is far from HSE06's, which our tests don't cover, and a light band's mass can then be off by a factor of two or more."}}, "run_times": {"this_property": ["r²SCAN+rVV10 single point with band energies, 6 runs (12 atoms, 81 k-points): from 12 s (bands at 50 k-points) to 28 s (bands at 273 k-points) on 16 vCPUs (AMD EPYC), summing to 2.2 min.", "BoltzTraP2, band interpolation and Boltzmann transport (12 atoms, 5 bands, 748 irreducible k-points): 24 s on 4 vCPUs (Intel Xeon).", "Together these used 37 vCPU-minutes."]}}